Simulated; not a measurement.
{"formula": "LiF", "space_group": "Fm-3m", "property": "the electronic and static permittivities, Born charges and optical vibrations at Γ", "method": {"name": "the dielectric response, starting from the crystal as relaxed in PBE", "program": "our DFT code", "run_in": "PBE", "as_run": ["Our DFT code calculated the response to a field and the vibrations at Γ by perturbation theory in PBE, for the relaxed crystal."], "by_quantity": ["birefringence: PBE, of the electrons alone, at long wavelengths; in size", "refractive index: PBE, of the electrons alone, at long wavelengths"], "in_general": "Perturbation theory gives the electronic permittivity and, except in most magnets, the Born charges. Where it can't take the ground state's functional, another stands in. Harmonic vibrations give the ions' part. Against measurements, r²SCAN's electronic permittivity was typically 5% off (HSE06's 2%), at worst 31% high or 66% low, and the top frequency 3%. Across 120 crystals, r²SCAN's static permittivity was typically 4% off below 20, and 21% above. Our DFT code gives the electrons' response and force constants. A repeat uses VASP. Our own scripts take slopes where runs give only forces or Berry phases, impose symmetry and sum rules, find the modes, and apply Gonze and Lee's formulas."}, "notes": ["Our DFT code calculated the response to a field and the vibrations at Γ by perturbation theory in PBE, for the relaxed crystal."], "structure": {"cell": {"a": 4.068}, "sites": [["Li", "4a", 0, 0, 0], ["F", "4b", 0.5, 0.5, 0.5]], "relaxed_in": "PBE", "starting_structure": "a measured one from the Crystallography Open Database"}, "values": {"electronic_permittivity": 2.05, "static_permittivity": 11.1, "refractive_index": 1.432, "birefringence": 0, "lowest_optical_vibration_at_Γ_in_cm⁻¹": 266, "highest_vibration_at_Γ_without_the_longitudinal_shift_in_cm⁻¹": 266, "highest_vibration_at_Γ_with_the_longitudinal_shift_in_cm⁻¹": 619}, "notes_on_the_results": {"notes": ["Electronic permittivity ε∞, with the ions held: 2.05. Well below the gap and above the vibrations, the mean gives a refractive index of 1.432.", "Born charges in e, as means over directions: Li +1.05, F −1.05.", "Static permittivity, with the ions free and the cell held: 11.1. The ions' part comes from the vibration at 266 cm⁻¹, whose kinetic energy is 73% Li and 27% F.", "Optical vibrations at Γ, without the longitudinal shift, in cm⁻¹: 266* (×3). Those marked * are infrared-active. With the field that a long polar wave brings, the highest frequency in any direction is 619 cm⁻¹."]}, "run_times": {"this_calculation": ["Our DFT code, PBE DFPT Γ-point phonons, permittivity and Born charges with their ground state (2 atoms, 8×8×8 k-mesh): 5 s on 4 vCPUs (Intel Xeon)."]}}